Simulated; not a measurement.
{"formula": "Ba4In6O13", "space_group": "Iba2", "property": "piezoelectric response", "method": {"name": "r²SCAN, from the Berry phases and stresses of strained cells, the Born charges and the vibrations at Γ, at 0 K", "program": "dft", "known_error": "In our tests of r²SCAN on three crystals like wurtzite, d₃₃ was 2 to 20% from the measured one, and a soft crystal's coefficients, or those whose electrons' and atoms' parts largely cancel, can be much further off."}, "notes": ["The coefficients are the independent ones of one domain, in Voigt's notation, with x along a and y in the plane of a and b. e is for a held strain, and d for a free crystal. Both change sign in the inverted crystal.", "The remaining notes are on the crystal's structure and ground state.", "The gap of an oxide of Zn, Cd, In or tetravalent Sn in r²SCAN is often half the real one."], "structure": {"cell": {"a": 11.88, "b": 21.009, "c": 5.822}, "sites": [["Ba", "8c", 0.1234, 0.3362, 0], ["Ba", "8c", 0.1313, 0.1559, 0.007], ["In", "8c", 0.1061, 0.4523, 0.5023], ["In", "8c", 0.124, 0.2471, 0.5014], ["In", "8c", 0.1284, 0.0368, 0.5635], ["O", "4a", 0, 0, 0.2895], ["O", "8c", 0.0035, 0.2404, 0.7581], ["O", "8c", 0.0774, 0.4545, 0.8696], ["O", "8c", 0.117, 0.3547, 0.4813], ["O", "8c", 0.1322, 0.1319, 0.4981], ["O", "8c", 0.2195, 0.0351, 0.8968], ["O", "8c", 0.2492, 0.2472, 0.2497]], "relaxed_in": "r²SCAN", "starting_structure": "a calculated one from the Materials Project"}, "values": {"largest_longitudinal_e_C_per_m2": 0.44, "largest_longitudinal_d_pC_per_N": 4.5, "largest_shear_d_pC_per_N": 8.2, "size_of_hydrostatic_d_pC_per_N": 0.2, "largest_longitudinal_g_mV_m_per_N": 31.6, "largest_thickness_coupling_k2_percent": 0.8, "largest_shear_thickness_coupling_k2_percent": 2.5, "largest_clamped_film_e31f_C_per_m2": 0.57, "largest_harvesting_figure_GPa": 2.4, "e_C_per_m2": {"e15": 0.05, "e24": -0.42, "e31": 0.05, "e32": -0.42, "e33": 0.29}, "d_pC_per_N": {"d15": 1.2, "d24": -8.2, "d31": 1.6, "d32": -4.8, "d33": 3.1}, "elastic_constants_GPa": {"C11": 191, "C12": 90.0, "C13": 63.8, "C22": 169, "C23": 83.8, "C33": 195, "C44": 51.3, "C55": 46.2, "C66": 54.0}}, "ground_state": {"method": "r²SCAN", "program": "dft", "energy_above_hull_meV_per_atom": 32, "magnetic_order": "none"}, "notes_on_the_results": {"notes": ["The longitudinal e is largest in size along (x, y, z) = (0.00, 0.85, 0.52), at −0.44 C/m². Of that, +0.16 comes from the electrons with the atoms held, and −0.60 from the atoms' shifts.", "A plate's most nearly longitudinal thickness vibration has a coupling k² of up to 0.8%, with the plate's normal along (x, y, z) = (0.00, 0.87, 0.50). Along it, the static permittivity with the cell held is 15.7, and the stiffness against stretching is 177 GPa. A shear thickness vibration's k² is up to 2.5%, with the normal along b. Its motion is along (x, y, z) = (0.00, 0.00, 1.00), with an e of 0.42 C/m² in size and a stiffness at zero field of 51.3 GPa. The static permittivity along that normal is 15.5.", "In a film that its substrate holds in the plane, the transverse coefficient e₃₁,f, which is the charge on its faces for a stretch in the plane, is up to 0.57 C/m² in size, with the film's normal along (x, y, z) = (0.00, 0.87, 0.49). With that normal, e₃₁,f is +0.57 C/m² for a stretch along (x, y, z) = (0.00, −0.49, 0.87), against +0.23 for one across that. Of the +0.57, −0.28 comes from the electrons with the atoms held, and +0.85 from the atoms' shifts. The harvesting figure e₃₁,f²/ε is up to 2.4 GPa, with the normal along (x, y, z) = (0.00, 0.87, 0.49), where the film's relative permittivity is 15.9.", "In size, the largest longitudinal d is 4.5 pC/N, along (x, y, z) = (0.00, 0.85, 0.52). The largest voltage coefficient g of a plate with electrodes on its faces, which is d over the free crystal's permittivity, both along its normal, is 31.6 mV m/N, along (x, y, z) = (0.00, 0.86, 0.52). The largest shear coefficient of any cut is 8.2 pC/N in size, with the field along b, and the shear in a plane that contains the field. The hydrostatic coefficient, which is the polarisation that an equal pressure on all sides gives, is 0.2 pC/N in size. For a field along the polar axis, in whichever sense gives the larger result, the least of the three principal strain coefficients is −3.1 pC/N."]}, "run_times": {"this_property": ["r²SCAN DFPT Γ-point phonons, permittivity and Born charges with their ground state (46 atoms, 40 k-points, 80-point k-mesh for the density and further k-points of its own for the field's response): 24 min on 16 vCPUs (AMD EPYC).", "r²SCAN single point with Berry-phase polarisation, 7 runs (46 atoms, 256 k-points): 11 to 17 min each on 16 vCPUs (AMD EPYC), summing to 1.7 h.", "Together these used 34 vCPU-hours."]}}